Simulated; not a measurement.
{"formula": "Er2CoSi2", "space_group": "C2/m", "property": "magnetic ground state among collinear orders", "method": {"name": "r²SCAN", "program": "our DFT code", "known_error": "On metals of V to Ni other than oxides and halides in our tests, it told rightly whether a magnet has a net moment or is an antiferromagnet in 82 of 96, made strong magnets' net moments 14% too large on average, and gave moments to 13 of 22 that have no magnetic order. Its competing phases and elements may have used one too. Put on one zero, their energies agreed within 0.13 meV per atom in nine of ten, but about one magnetic run in fifty ended in another state."}, "notes": ["The moments are spins alone, and a site's is that within a sphere whose radius is about 0.4 of its atom's shortest bond.", "A label such as Er1 counts that element's sites, in the structure's order.", "The polarisation is averaged over about 0.1 eV.", "Moments that are too large can reverse the polarisation's sign, as they do in iron.", "Er is calculated as trivalent, with its 4f electrons held in the core, so their moment and levels are left out. Its PAW file is pslibrary's, regenerated with an added f projector that was set by agreement with VASP.", "r²SCAN puts the magnetic metals Cr, Fe and Co too low in energy beside many of their compounds, so one that has been made can seem unstable, most of all where that element is among its competing phases.", "In our tests r²SCAN made most magnetic metals' net moments too large, a few by over half. A weak moment can be several times too large, and even a large one may not be real."], "caution": "Some of these results are doubtful; see the notes after them.", "structure": {"cell": {"a": 10.217, "b": 4.126, "c": 9.884, "beta": 119.07}, "sites": [["Er", "4i", 0.0025, 0, 0.3288], ["Er", "4i", 0.1876, 0, 0.1037], ["Co", "4i", 0.2713, 0, 0.6265], ["Si", "4i", 0.349, 0, 0.4346], ["Si", "4i", 0.4964, 0, 0.1254]], "relaxed_in": "r²SCAN", "starting_structure": "a measured one from the Crystallography Open Database"}, "values": {"magnetic_order_without_4f_moments": "ferrimagnetic", "kind_of_order_is_decided_in_this_method": true, "net_moment_without_4f_moments_μB_per_formula_unit": 0.38, "magnetisation_without_4f_moments_T": 0.049, "site_moments_without_4f_moments_μB": {"Er1": 0.03, "Er2": [0.14, 0.08], "Co": [0.95, -1.03]}, "spin_polarisation_at_fermi_level_percent_without_4f_moments": 41, "list_of_orders": [{"order": "the ground state's order (spins opposed in none of the Co–Co pairs at 3.09 Å, all at 4.85 Å and none at 6.54 Å)", "energy_meV_per_magnetic_atom": -4.2}, {"order": "parallel spins", "energy_meV_per_magnetic_atom": 0}, {"order": "parallel spins with another filling of the orbitals", "energy_meV_per_magnetic_atom": 6.5}, {"order": "spins opposed in none of the Co–Co pairs at 3.09 Å, all at 4.85 Å and all at 6.54 Å", "energy_meV_per_magnetic_atom": 14.1}, {"order": "spins opposed in all of the Co–Co pairs at 3.09 Å, all at 4.85 Å and none at 6.54 Å (0.8 μB on Co)", "energy_meV_per_magnetic_atom": 61}]}, "ground_state": {"method": "r²SCAN", "program": "our DFT code", "energy_above_hull_meV_per_atom": 3}, "notes_on_the_results": {"notes": ["By their coarse meshes of k-points, the list's energies can be several meV off.", "Spins are parallel out to 4.13 Å, and opposed in all of the Co–Co pairs at 4.85 Å and in all at 5.51 Å.", "This is the lowest state found from 14 collinear starts. The list's distances and energies, per Co, are from rougher runs with fewer k-points, on the structure relaxed from parallel spins. With the two compared states relaxed and with the full k-points, this state lies 9.1 meV per Co below parallel spins. The list leaves out further states, from +16.5 up.", "In its magnetic order, a distortion shifts atoms by up to 0.03 Å, which is averaged out in the structure that is given."]}}